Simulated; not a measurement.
{"formula": "Au6InGa", "space_group": "P4/mmm", "property": "optical response and colour of a metal", "method": {"name": "r²SCAN", "program": "dft", "known_error": "In our tests on 21 metals, its reflectance near 633 nm missed the measured one by 4 percentage points in the median, but by 19 to 28 in copper, TiN and AuAl₂, and in an earlier test by 38 in VN."}, "notes": ["The spectrum is that of independent particles, without local fields or spin–orbit coupling. The free electrons' damping isn't calculated, but taken as 0.1 eV. The transitions between bands are smeared by 0.1 eV, and their lifetimes, which would smooth peaks and dips, are left out.", "A reflectance is a flat surface's at normal incidence, and the colour is that of its mirror reflection in daylight. They and ε are means over polarisations. The film is free-standing and has that mean ε, and the sunlight is AM1.5G. The sphere is far smaller than the wavelength, and a value for a range is a mean over photon energy.", "r²SCAN puts the filled d bands of Au too high, so any transitions from them begin too low, in a true metal by some tenths of an eV.", "The lowest plasmon is taken as the first energy at which ε₁ rises through zero with an ε₂ under 2, or under 5 if that zero is sharp."], "structure": {"cell": {"a": 4.186, "c": 8.12}, "sites": [["Au", "1a", 0, 0, 0], ["Au", "1b", 0, 0, 0.5], ["Au", "4i", 0, 0.5, 0.2578], ["In", "1c", 0.5, 0.5, 0], ["Ga", "1d", 0.5, 0.5, 0.5]], "relaxed_in": "r²SCAN", "starting_structure": "a calculated one from the Alexandria database"}, "values": {"unscreened_plasma_energy_of_free_electrons_eV": 7.61, "least_unscreened_plasma_energy_over_polarisations_eV": 7.47, "polarisation_of_plasmon_and_onset": "none, as they are those of the mean ε", "lowest_plasmon_eV": null, "interband_onset_eV": null, "reflectance_percent": {"450 nm": 51, "550 nm": 69, "633 nm": 75, "650 nm": 75}, "permittivity_at_633_nm": {"ε1": -15, "ε2": 12}, "interband_ε2": {"0.5 eV": 83, "0.75 eV": 25, "1 eV": 16, "1.25 eV": 13, "1.5 eV": 14, "2 eV": 11, "3 eV": 9.0, "5 eV": 5.5}, "plasmonic_quality_−ε1/ε2_at_633_nm": 1.3, "colour_CIELAB": {"L*": 86, "a*": 1, "b*": 15, "C*": 15}, "sunlight_absorbed_by_an_opaque_piece_percent": 24, "daylight_through_a_10_nm_film_percent": 37, "width_of_hyperbolic_range_eV": 0.0, "absorption_of_a_small_sphere_in_water_um2_per_um3": {"400 to 700 nm": 23, "700 to 1350 nm": 2.9}, "mean_interband_ε2_from_800_to_2500_nm": 23}, "ground_state": {"method": "r²SCAN", "program": "dft", "energy_above_hull_meV_per_atom": 66, "magnetic_order": "none"}, "notes_on_the_results": {"notes": ["The free electrons' plasma energy is 7.61 eV (7.7 across c and 7.5 along c). The mean ε₁ first rises through zero at 9.91 eV, but with an ε₂ of 2.3 that is too damped to count as a plasmon. With such a loss a zero counts only if its width is under a fifth of its energy, and this one's width is 5.49 eV. The mean ε has no plasmon up to 23 eV.", "Up to 8 eV, the mean ε₂ of the transitions between bands has a local peak of 9.6 at 2.9 eV. It is already over 1 at 0.3 eV, the lowest energy that is looked at, so no onset is given.", "The absorption of a small sphere of it in water has no strong, clear peak between 0.5 and 5 eV, but rises to 79 μm² per μm³ by 5 eV. The sphere's plasmon needs ε₁ near −3.5 and a small ε₂.", "From 6.10 eV to 6.25 eV, ε₁ is negative for one polarisation and positive for another. But to count as hyperbolic it has to be larger in size than ε₂ in both, and no such range is 0.05 eV wide. Within that stretch it comes nearest at 6.17 eV, where ε is −0.14 + 5.3i across c and 0.09 + 5.0i along c."]}, "run_times": {"this_property": ["r²SCAN single point with independent-particle optics (8 atoms, 432 k-points, 115 bands, k·p interpolation between the k-points): 85 s on 4 vCPUs (AMD EPYC)."]}}